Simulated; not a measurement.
{"material": "amorphous SiO₂/largely crystalline HfO₂ with an oxide layer of 75% Ge and 25% Ba", "family": "dipole layers between amorphous silica and largely crystalline hafnia", "design": {"dopant": "Ba", "codopant": "Ge", "share": 75}, "added_cations_1e14_per_cm2": {"Ba": 1.81, "Ge": 5.44}, "method": "Learned potentials made this structure. NEP89 quenched the two films, and PET-MAD relaxed them, and then, with every mass set to 25 u, melted the middle of the stack at 5000 K, held it at 3200 K for 4.5 ps, cooled it to 1400 K in 9 ps and then to 100 K, and relaxed it. r²SCAN at 500 eV (PAW, Γ point, dipole correction) then relaxed it for up to 12 steps, towards 0.12 eV/Å. Atoms tagged 0 stayed where the potentials put them, and those tagged 2 moved as one body. The undoped stacks' and crystalline oxides' values were calculated beforehand in the DFT code, with the same PAW files. A threshold shift is the vacuum step of a blank, which is the same stack with a layer of HfO₂, less this stack's.", "check_against_measurements": "This method missed its check: for six elements, differences between mean shifts were 0.32 V off, where 0.25 was allowed and predicting no change gives 0.44. That supports a large change's direction, and not its size. The other quantities are unchecked. No measured shift was compared for Ba. No measured shift was compared for Ge.", "limits": "There is no silicon channel, gate metal or fixed charge, and the layer was put at the interface by hand. The potentials have no explicit long-range electrostatics. PET-MAD's energies favour large dipoles more than r²SCAN's do, so it probably exaggerates differences between layers. The slab's free faces can set its gap. The melt's height is fixed by an assumed volume for each oxide, which the added thickness mostly repeats.", "note": "This is one small glass. Its step scatters from glass to glass by 0.6 to 1.2 V, depending on the layer, so only the mean of many is a prediction. A state's shares are as the DFT code divides it among the atoms, and another division would give other shares.", "zero_of_the_shifts": "The blank only adds HfO₂ to HfO₂, which should shift nothing, yet its vacuum step lies 0.26 ± 0.05 V from that of the stack with no layer, for an unknown cause. So the zero of these shifts is unsure by about that much, and those from the blank were mostly more negative than the measured ones.", "threshold_shift_of_all_cells_V": {"mean": -0.513, "standard_error": 0.077, "cells": 126, "mean_from_the_stack_with_no_layer": -0.243}, "r2SCAN": {"vacuum_step_hafnia_less_silica_eV": -1.384, "slab_gap_eV": 3.624, "highest_filled_state_shares": {"O": 0.94, "Si": 0.04, "Hf": 0.01, "Ge": 0.0, "Ba": 0.01}, "lowest_empty_state_shares": {"O": 0.61, "Si": 0.04, "Hf": 0.11, "Ge": 0.2, "Ba": 0.04}, "threshold_shift_V": -0.243, "largest_force_left_eV_per_angstrom": 1.142, "dopants": {"Ba": {"effective_coordination_number": 4.8, "oxygen_bond_angstrom": 2.682, "share_of_its_oxygens_on_Si": 0.27, "share_of_its_oxygens_on_Hf": 0.45}, "Ge": {"effective_coordination_number": 4.19, "oxygen_bond_angstrom": 1.778, "share_of_its_oxygens_on_Si": 0.14, "share_of_its_oxygens_on_Hf": 0.62}}, "Si_O_Si_bridges": 44, "oxygens_on_one_Si": 8, "O_O_bonds": 0}, "structure_from_the_learned_potentials": {"cell_angstrom": [10.5, 10.5, 29.0], "elements": "O O O Si O Si Si Si O O O O O O Si O Si Si O O O O O O Si O Si O O Si Si Si O Si O O O Si Si O O O O O O O O Si O O O Si O Si O O O O O O Si O Si O Si O Si O Si O Si O O O O O O O Hf O O O O O O Hf Hf Hf O Hf O Hf O O Hf O O O O O O O O O O Hf O O Hf O O O O Hf O Hf Hf O O O O Hf O Hf O O Hf O O O Hf Hf O O Hf Hf Hf Hf O Hf Hf O O Hf O O O O Ge O Ge Ge O Ge O O Ba O O Ge O Ge O O Ba O", "tags": "1010001111111110011110001100010101011111001110111010111000000010011100001121121121221222111112221212112112221122111122222121122111112122222122211111111111111111111111", "positions_angstrom": [[4.3, 8.228, 10.829], [4.009, 0.845, 5.702], [0.952, 0.794, 12.534], [4.506, 9.771, 5.817], [3.148, 3.468, 6.169], [2.521, 4.906, 6.765], [3.091, 4.856, 9.703], [9.165, 2.948, 9.29], [4.911, 10.211, 12.355], [9.412, 5.833, 10.633], [9.547, 2.509, 12.857], [9.52, 9.917, 11.906], [1.604, 5.38, 10.133], [8.788, 7.4, 12.516], [7.026, 2.128, 11.064], [4.399, 2.02, 8.062], [7.486, 9.611, 6.008], [4.16, 1.994, 9.677], [3.495, 2.174, 14.777], [3.571, 0.546, 10.238], [7.073, 9.093, 11.789], [7.993, 0.663, 5.867], [10.472, 0.589, 6.251], [8.596, 8.468, 5.594], [4.583, 9.875, 10.805], [6.71, 6.548, 10.913], [9.773, 7.464, 6.15], [3.448, 8.718, 5.105], [9.188, 4.302, 8.279], [10.414, 10.201, 13.2], [3.411, 1.947, 6.764], [8.12, 6.198, 11.604], [0.634, 7.739, 5.26], [0.356, 2.28, 11.98], [2.069, 1.305, 7.422], [0.41, 8.662, 13.671], [0.779, 6.497, 12.369], [8.235, 9.806, 10.972], [0.472, 6.348, 10.75], [7.896, 3.26, 10.265], [2.666, 6.396, 6.057], [0.243, 10.16, 8.647], [8.717, 8.886, 9.723], [3.183, 3.264, 10.006], [1.576, 3.29, 12.476], [9.349, 5.873, 6.077], [5.768, 9.926, 9.672], [10.168, 7.23, 13.34], [0.598, 7.831, 10.089], [8.902, 1.745, 8.145], [5.54, 2.245, 10.45], [9.834, 4.478, 6.79], [4.275, 5.69, 10.446], [6.083, 9.238, 13.07], [10.431, 2.561, 10.357], [1.863, 9.152, 6.946], [10.144, 7.732, 7.726], [6.03, 9.548, 5.235], [9.42, 3.087, 5.985], [0.948, 4.583, 6.939], [9.185, 1.55, 6.545], [3.348, 5.159, 8.123], [5.26, 6.971, 10.28], [7.209, 9.273, 7.571], [2.166, 7.961, 5.831], [3.295, 4.851, 14.279], [10.176, 8.679, 9.045], [7.847, 5.022, 12.697], [1.078, 0.036, 7.307], [4.611, 9.432, 7.414], [5.838, 8.989, 8.369], [5.655, 7.423, 8.757], [1.794, 0.178, 15.635], [6.18, 9.794, 18.072], [1.599, 4.496, 23.842], [8.79, 9.892, 17.999], [8.27, 7.981, 16.405], [4.038, 0.987, 23.892], [9.576, 7.755, 18.005], [0.577, 8.129, 20.146], [1.634, 2.749, 21.886], [8.414, 2.729, 18.294], [1.598, 0.996, 23.839], [6.851, 7.99, 23.843], [2.994, 7.797, 19.346], [5.476, 4.49, 22.369], [0.227, 4.492, 22.367], [8.144, 6.239, 23.467], [0.408, 4.437, 20.267], [6.966, 2.752, 19.779], [8.243, 4.551, 20.049], [1.75, 6.258, 19.766], [8.319, 3.545, 15.083], [4.041, 4.489, 23.893], [5.475, 0.988, 22.37], [9.288, 0.992, 23.895], [5.779, 6.401, 17.993], [1.636, 9.74, 21.885], [9.764, 6.177, 14.551], [9.291, 4.491, 23.892], [2.826, 4.614, 19.4], [7.345, 1.278, 16.009], [9.607, 2.744, 22.077], [5.504, 7.84, 13.486], [3.152, 8.416, 16.648], [8.142, 9.739, 23.468], [9.612, 9.744, 22.079], [4.359, 2.739, 22.079], [9.702, 1.085, 18.692], [5.783, 4.481, 20.245], [6.886, 6.241, 21.883], [9.61, 6.241, 22.073], [5.772, 8.187, 16.265], [1.867, 2.922, 19.679], [2.984, 2.057, 17.693], [8.201, 1.725, 14.145], [8.141, 2.741, 23.47], [4.36, 9.738, 22.077], [6.887, 9.735, 21.886], [6.85, 4.493, 23.839], [1.6, 7.99, 23.836], [7.24, 9.656, 19.787], [1.636, 6.238, 21.88], [9.607, 4.411, 18.633], [3.766, 10.067, 18.66], [4.361, 6.238, 22.076], [0.224, 0.994, 22.369], [5.724, 8.036, 20.124], [5.705, 0.894, 20.256], [8.278, 5.952, 17.852], [4.654, 8.302, 18.083], [2.016, 9.723, 19.854], [9.292, 7.989, 23.889], [0.405, 2.782, 18.278], [0.227, 7.99, 22.364], [5.479, 7.988, 22.37], [2.891, 6.238, 23.465], [2.89, 2.74, 23.468], [4.04, 7.988, 23.893], [6.923, 6.147, 19.753], [2.892, 9.737, 23.467], [6.884, 2.739, 21.887], [6.847, 0.989, 23.839], [7.244, 9.834, 16.276], [1.205, 3.015, 15.41], [0.376, 8.206, 16.545], [1.036, 10.193, 18.167], [5.513, 2.4, 18.336], [2.313, 1.798, 16.077], [6.901, 2.114, 12.676], [1.656, 9.316, 16.714], [6.921, 6.814, 16.61], [6.894, 5.691, 15.287], [8.337, 5.108, 14.366], [3.036, 1.305, 20.158], [7.817, 0.797, 10.57], [5.548, 3.375, 15.93], [0.479, 0.923, 20.251], [9.56, 0.256, 14.448], [4.377, 1.208, 18.976], [8.232, 0.951, 20.061], [2.348, 3.46, 14.055], [0.32, 6.115, 18.326], [8.251, 7.875, 19.646], [3.259, 7.31, 13.981], [6.849, 10.044, 14.264]]}, "structure_after_r2SCAN": {"cell_angstrom": [10.5, 10.5, 29.0], "elements": "O O O Si O Si Si Si O O O O O O Si O Si Si O O O O O O Si O Si O O Si Si Si O Si O O O Si Si O O O O O O O O Si O O O Si O Si O O O O O O Si O Si O Si O Si O Si O Si O O O O O O O Hf O O O O O O Hf Hf Hf O Hf O Hf O O Hf O O O O O O O O O O Hf O O Hf O O O O Hf O Hf Hf O O O O Hf O Hf O O Hf O O O Hf Hf O O Hf Hf Hf Hf O Hf Hf O O Hf O O O O Ge O Ge Ge O Ge O O Ba O O Ge O Ge O O Ba O", "tags": "1010001111111110011110001100010101011111001110111010111000000010011100001121121121221222111112221212112112221122111122222121122111112122222122211111111111111111111111", "positions_angstrom": [[4.179, 8.253, 10.717], [4.009, 0.845, 5.702], [0.98, 1.048, 12.399], [4.506, 9.771, 5.817], [3.148, 3.468, 6.169], [2.521, 4.906, 6.765], [3.095, 4.886, 9.701], [9.132, 2.972, 9.26], [4.752, 10.308, 12.202], [9.412, 5.855, 10.628], [9.738, 2.946, 12.804], [9.76, 10.012, 11.538], [1.632, 5.448, 10.168], [8.823, 7.598, 12.337], [7.023, 2.209, 11.054], [4.399, 2.02, 8.062], [7.486, 9.611, 6.008], [4.142, 2.017, 9.657], [3.248, 2.394, 14.727], [3.496, 0.56, 10.091], [7.213, 9.471, 12.037], [7.993, 0.663, 5.867], [10.472, 0.589, 6.251], [8.596, 8.468, 5.594], [4.47, 9.887, 10.678], [6.702, 6.737, 10.906], [9.773, 7.464, 6.15], [3.448, 8.718, 5.105], [9.188, 4.302, 8.279], [10.436, 10.398, 12.92], [3.411, 1.947, 6.764], [8.123, 6.342, 11.545], [0.634, 7.739, 5.26], [0.461, 2.541, 11.852], [2.069, 1.305, 7.422], [0.425, 8.902, 13.527], [0.741, 6.606, 12.401], [8.287, 9.917, 10.928], [0.467, 6.393, 10.77], [7.859, 3.336, 10.222], [2.666, 6.396, 6.057], [0.243, 10.16, 8.647], [8.634, 8.906, 9.691], [3.189, 3.292, 9.984], [1.728, 3.511, 12.262], [9.349, 5.873, 6.077], [5.783, 9.899, 9.7], [10.133, 7.472, 13.267], [0.557, 7.854, 10.08], [8.902, 1.745, 8.145], [5.505, 2.21, 10.505], [9.834, 4.478, 6.79], [4.304, 5.688, 10.448], [5.933, 9.491, 13.028], [10.434, 2.671, 10.281], [1.863, 9.152, 6.946], [10.144, 7.732, 7.726], [6.03, 9.548, 5.235], [9.42, 3.087, 5.985], [0.948, 4.583, 6.939], [9.185, 1.55, 6.545], [3.348, 5.159, 8.123], [5.222, 7.012, 10.272], [7.209, 9.273, 7.571], [2.166, 7.961, 5.831], [3.433, 5.039, 14.123], [10.128, 8.697, 9.043], [7.804, 5.254, 12.711], [1.078, 0.036, 7.307], [4.611, 9.432, 7.414], [5.838, 8.989, 8.369], [5.655, 7.423, 8.757], [1.29, 0.576, 15.321], [5.569, 10.184, 17.734], [0.816, 4.937, 23.486], [8.197, 10.119, 17.995], [7.632, 8.345, 16.226], [3.254, 1.428, 23.536], [8.982, 8.146, 17.915], [-0.194, 8.542, 19.734], [0.851, 3.19, 21.53], [7.56, 3.3, 17.918], [0.814, 1.437, 23.483], [6.067, 8.432, 23.487], [2.29, 8.219, 19.061], [4.692, 4.931, 22.013], [-0.556, 4.934, 22.011], [7.36, 6.68, 23.111], [-0.348, 4.85, 19.938], [6.168, 3.203, 19.425], [7.515, 4.958, 19.781], [1.107, 6.611, 19.44], [8.271, 3.999, 15.133], [3.257, 4.93, 23.537], [4.692, 1.429, 22.014], [8.505, 1.433, 23.539], [5.103, 6.731, 17.718], [0.853, 10.182, 21.529], [9.591, 6.594, 14.538], [8.508, 4.932, 23.536], [2.082, 4.936, 19.156], [7.948, 1.419, 16.102], [8.823, 3.185, 21.721], [5.484, 8.017, 13.319], [2.433, 8.756, 16.38], [7.358, 10.18, 23.112], [8.828, 10.185, 21.723], [3.575, 3.18, 21.723], [8.83, 1.584, 18.153], [5.008, 4.902, 19.902], [6.102, 6.683, 21.528], [8.826, 6.682, 21.718], [5.056, 8.427, 15.983], [1.043, 3.25, 19.355], [2.239, 2.434, 17.523], [8.456, 2.219, 14.071], [7.357, 3.182, 23.114], [3.577, 10.179, 21.721], [6.103, 10.176, 21.53], [6.067, 4.934, 23.484], [0.816, 8.431, 23.48], [6.574, 10.044, 19.5], [0.853, 6.679, 21.524], [8.88, 4.844, 18.324], [3.108, 10.47, 18.326], [3.577, 6.68, 21.721], [-0.559, 1.436, 22.013], [4.989, 8.486, 19.772], [4.935, 1.36, 19.933], [7.625, 6.394, 17.64], [3.982, 8.695, 17.798], [1.291, 10.144, 19.494], [8.508, 8.43, 23.533], [-0.372, 3.236, 17.86], [-0.556, 8.431, 22.008], [4.695, 8.429, 22.014], [2.108, 6.679, 23.109], [2.107, 3.182, 23.112], [3.257, 8.429, 23.537], [6.225, 6.537, 19.448], [2.108, 10.178, 23.111], [6.1, 3.18, 21.531], [6.064, 1.431, 23.484], [6.88, 10.196, 16.177], [1.009, 3.48, 15.081], [-0.398, 8.701, 16.32], [0.393, 10.667, 17.811], [4.797, 2.738, 17.911], [1.879, 2.146, 15.848], [7.03, 2.31, 12.684], [0.968, 9.714, 16.395], [6.271, 7.171, 16.365], [6.564, 6.002, 15.092], [8.158, 5.548, 14.385], [2.27, 1.659, 19.886], [7.855, 0.915, 10.531], [5.455, 3.568, 15.54], [-0.374, 1.439, 19.828], [9.367, 0.455, 13.969], [3.615, 1.638, 18.678], [7.427, 1.442, 19.59], [2.328, 3.773, 13.877], [-0.296, 6.479, 17.995], [7.532, 8.219, 19.488], [3.223, 7.586, 13.953], [6.212, 10.446, 14.314]]}, "run_times": ["melt and quench of 2 cells with the learned potential PET-MAD, 64 runs (166 atoms): 2,185 to 6,612 s each on 4 vCPUs (AMD EPYC, Intel Xeon).", "r²SCAN relaxation, 128 runs (166 atoms): 106 to 1,053 s each on 16 vCPUs (AMD EPYC, Intel Xeon).", "HSE06 single point, 4 runs (166 atoms): 388 to 528 s each on 16 vCPUs (AMD EPYC)."]}